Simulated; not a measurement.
{"formula": "TaTe3", "space_group": "Cmcm", "property": "one free layer's structure and bands, and the energy to peel it off the crystal", "method": {"name": "r²SCAN+rVV10", "program": "dft", "known_error": "In our tests its exfoliation energies lay within the wide scatter of measurements for three crystals and 35% under the one measurement for a fourth, and of gapless layers only graphene has been compared, whose work function it put 0.3 eV too low."}, "notes": ["The layer's values leave out spin–orbit coupling.", "The shortest contact between the crystal's layers is Te–Te.", "The layer was relaxed with about 14 Å of vacuum between its images, keeping its symmetry, and wasn't tested for distortions or unstable vibrations. Its cell is converged to about 0.3% by its stress, with any steps made between relaxations in fixed cells.", "The space group and the ground state are the bulk crystal's, as are the sizes of the errors in the later notes, though their warnings about the method hold for the layer too."], "caution": "The crystal's structure or ground state is in some doubt; see the notes after the results.", "structure": {"free_layer": {"layer_group_in_its_standard_setting": "pmmn", "cell": {"a": 3.665, "b": 8.654, "gamma": 90.0}, "columns": ["element", "x", "y", "height_Å"], "atoms": [["Ta", 0.75, 0.25, -0.104], ["Ta", 0.25, 0.75, 0.104], ["Te", 0.25, 0.25, -2.209], ["Te", 0.75, 0.5641, -1.406], ["Te", 0.75, 0.9359, -1.406], ["Te", 0.25, 0.0641, 1.406], ["Te", 0.25, 0.4359, 1.406], ["Te", 0.75, 0.75, 2.209]], "relaxed_in": "r²SCAN+rVV10"}, "bulk_crystal": {"cell": {"a": 3.641, "b": 13.544, "c": 8.717}, "sites": [["Ta", "4c", 0, 0.2378, 0.25], ["Te", "4c", 0, 0.5817, 0.25], ["Te", "8f", 0, 0.1491, 0.5663]], "relaxed_in": "r²SCAN+rVV10", "starting_structure": "a calculated one from the Alexandria database"}}, "values": {"exfoliation_energy_meV_per_Å2": 28.7, "exfoliation_energy_meV_per_atom": 114, "layer_band_gap_eV": 0.0, "layer_states_at_fermi_level_per_eV_per_atom": 0.43, "layer_work_function_eV": 4.93, "layer_magnetic_order": "none", "layer_thickness_between_outermost_nuclei_Å": 4.42, "layer_strain_when_freed_percent": {"least": -0.7, "greatest": 0.7}, "layer_spacing_in_the_crystal_Å": 6.77, "shortest_contact_between_layers_Å": 3.96}, "ground_state": {"method": "r²SCAN+rVV10", "program": "dft", "energy_above_hull_meV_per_atom": 15, "magnetic_order": "none"}, "notes_on_the_results": {"notes": ["The remaining notes are on the crystal's structure and ground state.", "Another structure of this formula, one built by analogy with a form of TaSe₃, in space group P2_1/m, lies 13 meV per atom below the crystal."]}, "run_times": {"this_property": ["r²SCAN+rVV10 single point, 9 runs (8 atoms): from 16 s (105 k-points, spin-polarised, cell with vacuum) to 31 s (1,050 k-points) on 16 vCPUs (AMD EPYC), summing to 2.9 min.", "r²SCAN+rVV10 single point, 2 runs (8 atoms, 105 k-points, cell with vacuum): 27 to 37 s each on 4 vCPUs (AMD EPYC).", "r²SCAN+rVV10 relaxation in a fixed cell, 4 runs (8 atoms, 105 k-points, cell with vacuum): from 12 s (4 steps) to 20 s (5 steps) on 16 vCPUs (AMD EPYC), summing to 63 s.", "r²SCAN+rVV10 single point with band energies (8 atoms, 105 k-points, bands at 110 k-points, cell with vacuum): 19 s on 16 vCPUs (AMD EPYC).", "Together these used 73 vCPU-minutes."]}}